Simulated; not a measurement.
{"formula": "SnO2", "space_group": "P4_2/mnm", "property": "a dopant's or impurity's charge states, levels and formation energy", "of": {"defect": "interstitial N"}, "series": ["Guests between the atoms in SnO2 (P4_2/mnm)", "N between the atoms in different crystals"], "results": {"r²SCAN": {"method": {"name": "r²SCAN supercell at one k-point, searched from several starting structures in PBEsol, corrected for its size, and set against HSE06's band edges, with the energies of the states that are stable or nearly so from a larger supercell of 144 atoms", "program": "VASP 6.6.1 for the supercells and the alignment of the band edges, and our DFT code for the host's permittivities, gap in HSE06 and competing phases, with our own scripts for the search, the relaxations and the size correction", "known_error": "As it's run here, against 10 measured levels of interstitials (all in Si or Ge), this method was 0.08 eV off on average, or 7% of the gap (18% at worst), where guessing mid-gap is 27% off. Any that it didn't find in the gap (2) count as at its edge. That passed our mark. The tests of the method as it's run here weren't blind: the calculation, and our rules for which values count, were refined after results on those cases had been seen, though nothing was fitted to them. Formation energies were checked only for 8 interstitial 3d metals in Si, and were 0.43 eV (16%) from measured ones on average, and mostly too low.", "formation_energies": "They are VASP's, all lowered by 0.04 eV, which is our DFT code's difference from it on single points at a charge of +2, each with its own elements. That is because VASP's PAW files here are lighter. At a charge of +3 the shifted energy still lies about 0.10 eV above our DFT code's."}, "values": {"host_band_gap_in_HSE06_eV": 2.85, "stable_charges": [3, 2, 1, 0], "further_charges_may_be_stable": true, "transition_levels": [{"charges": "+3/+2", "above_valence_band_eV": 1.03, "below_conduction_band_eV": 1.82}, {"charges": "+2/+1", "below_conduction_band_eV": 1.33}, {"charges": "+1/0", "above_valence_band_eV": 1.71, "below_conduction_band_eV": 1.14}], "formation_energy_with_fermi_level_at_valence_band_top_eV": {"+3": 2.04, "+2": 3.08, "+1": 4.6, "0": 6.31, "-1": 9.26}, "formation_energy_with_fermi_level_in_mid_gap_eV": 5.93, "growth_for_these_energies": {"favours_the_defect": "most", "chemical_potentials_from_elements_at_0_K_eV": {"N": -1.03}, "in_equilibrium_with": ["N₂ gas at 1000 K and 1 bar"]}, "unpaired_electrons": {"+3": 0, "+2": 1, "+1": 0, "0": 1}}, "bader_charges": {"method": "Bader's partition of r²SCAN's density in our DFT code, on VASP's structures and spins, in units of e. They are usually much smaller than formal charges.", "by_the_cell's_charge": {"+3": {"guest": 0.52, "nearest_neighbours": [{"element": "O", "count": 2, "mean_charge": -0.74, "in_the_perfect_crystal": -1.31}]}, "+2": {"guest": 0.19, "nearest_neighbours": [{"element": "O", "count": 2, "mean_charge": -0.8, "in_the_perfect_crystal": -1.31}]}, "0": {"guest": -0.51, "nearest_neighbours": [{"element": "O", "count": 1, "mean_charge": -0.76, "in_the_perfect_crystal": -1.31}]}}}, "second_code": {"method": "Our DFT code repeated the stable states in r²SCAN as single points on VASP's structures and spins, with its own PAW files and its own energies of the elements. It then searched each for a lower electronic state, with the spin free and the atoms held. The structures, the band edges, any change in a larger supercell and any hydrogen-like estimate are taken from the first calculation, so those aren't checked.", "levels_above_valence_band": {"(+3/+2)": {"VASP_eV": 1.03, "dft_eV": 1.13, "difference_as_percent_of_the_gap": 3.6}, "(+2/+1)": {"dft_eV": 1.53, "difference_as_percent_of_the_gap": 0.2}, "(+1/0)": {"VASP_eV": 1.71, "dft_eV": 1.79, "difference_as_percent_of_the_gap": 2.9}}, "formation_energy_from_the_elements_in_mid_gap": {"VASP_eV": 4.94, "dft_eV": 4.9, "difference_as_percent": -0.9}, "search_by_charge": {"+3": "It found no state more than 0.05 eV lower.", "+2": "It found no state more than 0.05 eV lower.", "+1": "It found no state more than 0.05 eV lower.", "0": "It found no state more than 0.05 eV lower."}}, "g0w0": {"method": "Our DFT code ran G₀W₀ from r²SCAN, without spin–orbit coupling, on the host's own cell, with a k-mesh of 5×3×3, and on the defect's closed shells, with the supercell's 72 sites and one k-point. A closed shell's quasiparticle gives the level with the atoms held, and our own code corrects that for the cell's size, taking its charge as a point. VASP's energy of the relaxation that follows is added where an electron leaves, and subtracted where one arrives. A level that takes several electrons at once is the mean of its steps. These levels weren't converged in the cell's size or checked against measurements, and a d or f level can depend strongly on the functional from which G₀W₀ starts.", "host's_gap_eV": 3.28, "levels": {"(+3/+2)": {"r²SCAN's_level_as_percent_of_HSE06's_gap": 36, "G₀W₀'s_level_above_its_valence_band_eV": 1.15, "as_percent_of_its_gap": 35, "steps": [{"from_charge": 3, "to_charge": 2, "G₀W₀'s_level_with_the_atoms_held_eV": 2.54, "change_in_a_larger_supercell_eV": -0.02}]}, "(+2/+1)": {"r²SCAN's_level_as_percent_of_HSE06's_gap": 53, "as_percent_of_its_gap": 39, "steps": [{"from_charge": 1, "to_charge": 2, "G₀W₀'s_level_with_the_atoms_held_eV": -0.02, "change_in_a_larger_supercell_eV": -0.06}]}, "(+1/0)": {"r²SCAN's_level_as_percent_of_HSE06's_gap": 60, "G₀W₀'s_level_above_its_valence_band_eV": 1.61, "as_percent_of_its_gap": 49, "steps": [{"from_charge": 1, "to_charge": 0, "G₀W₀'s_level_with_the_atoms_held_eV": 2.79, "r²SCAN's_relaxation_energy_eV": 1.19, "change_in_a_larger_supercell_eV": 0.01}]}}}}, "HSE06": {"method": {"name": "HSE06 supercell at one k-point, with the atoms relaxed from where r²SCAN left them after a search in PBEsol, and also from where the other hybrid did, and corrected for its size, with r²SCAN's changes of energy in a larger supercell of 144 atoms", "program": "Our DFT code, after the semilocal runs in VASP 6.6.1, with our own scripts for the search, the relaxations and the size correction", "known_error": "As it's run here, against 9 measured levels of interstitials (all in Si or Ge), this method was 0.13 eV off on average, or 12% of the gap (28% at worst), where guessing mid-gap is 26% off. Any that it didn't find in the gap (2) count as at its edge. That missed our pass mark, since it lacked over a fifth of the levels. It gave no value for 1 more. The tests of the method as it's run here weren't blind: the calculation, and our rules for which values count, were refined after results on those cases had been seen, though nothing was fitted to them."}, "values": {"host_band_gap_eV": 2.86, "stable_charges": [3, 2, 1, 0], "further_charges_may_be_stable": true, "transition_levels": [{"charges": "+3/+2", "above_valence_band_eV": 1.06, "below_conduction_band_eV": 1.8}, {"charges": "+2/+1", "above_valence_band_eV": 1.63, "below_conduction_band_eV": 1.24}, {"charges": "+1/0", "above_valence_band_eV": 1.77, "below_conduction_band_eV": 1.1}]}}, "DD-RSH-CAM": {"method": {"name": "DD-RSH-CAM supercell at one k-point, with the atoms relaxed from where r²SCAN left them after a search in PBEsol, and also from where the other hybrid did, and corrected for its size, with r²SCAN's changes of energy in a larger supercell of 144 atoms", "program": "Our DFT code, after the semilocal runs in VASP 6.6.1, with our own scripts for the search, the relaxations and the size correction", "known_error": "As it's run here, against 9 measured levels of interstitials (all in Si or Ge), this method was 0.23 eV off on average, or 20% of the gap (54% at worst), and mostly too high, where guessing mid-gap is 26% off. Any that it didn't find in the gap (2) count as at its edge. That missed our pass mark, since it lacked over a fifth of the levels. It gave no value for 1 more. The tests of the method as it's run here weren't blind: the calculation, and our rules for which values count, were refined after results on those cases had been seen, though nothing was fitted to them."}, "values": {"host_band_gap_eV": 4.14, "stable_charges": [3, 2, 1, 0], "further_charges_may_be_stable": true, "transition_levels": [{"charges": "+3/+2", "above_valence_band_eV": 1.91, "below_conduction_band_eV": 2.23}, {"charges": "+2/+1", "above_valence_band_eV": 2.67, "below_conduction_band_eV": 1.47}, {"charges": "+1/0", "above_valence_band_eV": 2.74, "below_conduction_band_eV": 1.4}], "capture_of_a_carrier": {"charge_before": 3, "captures": "electron", "zero_phonon_line_eV": 2.23, "relaxation_energy_eV": 1.81, "huang_rhys_factor": null, "classical_barrier_to_nonradiative_capture_eV": 0.02, "emission_peak_if_radiative_eV": null, "emission_width_at_300_K_eV": null}}}}, "formation_energy_from_the_elements_in_mid_gap": {"about": "The guest comes from its element at 0 K, and any atom that it replaces returns to its own, so no compound limits their chemical potentials. The Fermi level is in the middle of HSE06's gap, and each method has its own lowest charge there. The elements have r²SCAN's structures and magnetic orders in each method, but for weak moments and moves worth under 0.05 eV, and any change that r²SCAN found in a larger supercell is added in each. Unless it's noted otherwise, the r²SCAN and rev-vdW-DF2 values are VASP's, shifted by our DFT code's difference from it on single points in r²SCAN. The HSE06 value comes from the same code and supercells as its levels, with no dispersion forces. The rev-vdW-DF2 value comes from single points in VASP on r²SCAN's structures and spins, at each charge within 0.5 eV of the lowest in r²SCAN. HSE06's and rev-vdW-DF2's formation energies haven't been checked against measurements.", "r²SCAN": {"program": "VASP, shifted towards our DFT code", "charge": 2, "energy_eV": 4.9}, "HSE06": {"program": "our DFT code", "charge": 2, "energy_eV": 4.87, "by_charge_with_fermi_level_at_valence_band_top_eV": {"+3": 0.95, "+2": 2.01, "+1": 3.63, "0": 5.4}}, "rev-vdW-DF2": {"program": "VASP, shifted towards our DFT code", "charge": 2, "energy_eV": 4.66}, "agreement": {"on_the_sign": "they agree", "spread_eV": 0.24, "spread_as_percent_of_the_mean_size": 5}}, "explaining_quantities": {"about": "These are for the first supercell, and the charges that came out stable, except those whose energy is only an estimate. Each functional relaxes from the last one's structure, and stops once it's predicted to gain under 8 meV more (16 in r²SCAN, after its first step), so distances may be a few hundredths of an Å off its own minimum, or still the last one's. One k-point can split bonds that should be equal, by as much as 6% for a soft centre in a narrow gap, and so a splitting of that size doesn't show a real distortion. A guest's move off its site may be false too. Orbitals are Kohn–Sham ones at the supercell's one k-point, which misses the band edges, and count from that functional's own valence-band top with no correction for the cell's charge, so they aren't transition levels. The nearest atoms needn't all be bonded.", "host_band_edges_on_r²SCAN's_structure_with_the_mean_potentials_aligned": {"r²SCAN": {"valence_band_top_eV": 0.0, "conduction_band_bottom_eV": 1.8}, "HSE06": {"valence_band_top_eV": -0.92, "conduction_band_bottom_eV": 1.93}}, "host_static_permittivity_in_r²SCAN_principal_values": [9.6, 12.0, 12.0], "r²SCAN": {"moments_and_shares": "within VASP's atomic spheres", "by_charge": {"+3": {"nearest_atoms_Å": {"O": [1.29, 1.32, 2.14, 2.46]}, "largest_move_of_a_host_atom_Å": 0.62, "the_cell's_moment_μB": 0, "highest_filled_orbital": {"eV": -0.29, "percent_on_the_guest": 0}, "lowest_empty_orbital": {"eV": 1.57, "percent_on_the_guest": 50}}, "+2": {"nearest_atoms_Å": {"O": [1.35, 2.48], "Sn": [2.22]}, "largest_move_of_a_host_atom_Å": 0.63, "the_cell's_moment_μB": 1, "moment_on_the_guest_μB": 0.47, "highest_filled_orbital": {"eV": 0.22, "percent_on_the_guest": 37}, "lowest_empty_orbital": {"eV": 2.24, "percent_on_the_guest": 45}}, "0": {"nearest_atoms_Å": {"O": [1.33, 2.7], "Sn": [2.06, 2.09]}, "largest_move_of_a_host_atom_Å": 0.99, "the_cell's_moment_μB": 1, "moment_on_the_guest_μB": 0.49, "highest_filled_orbital": {"eV": 0.87, "percent_on_the_guest": 20}, "lowest_empty_orbital": {"eV": 2.75, "percent_on_the_guest": 20}}}}, "HSE06": {"moments_and_shares": "Hirshfeld's and Voronoi's, in our DFT code", "by_charge": {"+3": {"nearest_atoms_Å": {"O": [1.25, 1.28, 2.22, 2.46]}, "largest_move_of_a_host_atom_Å": 0.67, "the_cell's_moment_μB": 0, "highest_filled_orbital": {"eV": -0.27, "percent_on_the_guest": 0}, "lowest_empty_orbital": {"eV": 3.2, "percent_on_the_guest": 45}}, "+2": {"nearest_atoms_Å": {"O": [1.33, 1.36, 2.47], "Sn": [2.22]}, "largest_move_of_a_host_atom_Å": 0.63, "the_cell's_moment_μB": 1, "moment_on_the_guest_μB": 0.54, "highest_filled_orbital": {"eV": 0.43, "percent_on_the_guest": 39}, "lowest_empty_orbital": {"eV": 3.71, "percent_on_the_guest": 31}}, "0": {"nearest_atoms_Å": {"O": [1.32, 2.68], "Sn": [2.06, 2.09]}, "largest_move_of_a_host_atom_Å": 0.96, "the_cell's_moment_μB": 1, "moment_on_the_guest_μB": 0.6, "highest_filled_orbital": {"eV": 1.04, "percent_on_the_guest": 28}, "lowest_empty_orbital": {"eV": 3.91, "percent_on_the_guest": 5}}}}, "DD-RSH-CAM": {"moments_and_shares": "Hirshfeld's and Voronoi's, in our DFT code", "by_charge": {"+3": {"nearest_atoms_Å": {"O": [1.22, 1.25, 2.29, 2.46]}, "largest_move_of_a_host_atom_Å": 0.7, "the_cell's_moment_μB": 0, "highest_filled_orbital": {"eV": -0.27, "percent_on_the_guest": 0}, "lowest_empty_orbital": {"eV": 4.84, "percent_on_the_guest": 25}}, "+2": {"nearest_atoms_Å": {"O": [1.33, 2.47], "Sn": [2.17]}, "largest_move_of_a_host_atom_Å": 0.71, "the_cell's_moment_μB": 1, "moment_on_the_guest_μB": 0.56, "highest_filled_orbital": {"eV": 0.59, "percent_on_the_guest": 39}, "lowest_empty_orbital": {"eV": 5.12, "percent_on_the_guest": 1}}, "0": {"nearest_atoms_Å": {"O": [1.31, 2.66], "Sn": [2.07, 2.09]}, "largest_move_of_a_host_atom_Å": 0.92, "the_cell's_moment_μB": 1, "moment_on_the_guest_μB": 0.64, "highest_filled_orbital": {"eV": 1.34, "percent_on_the_guest": 31}, "lowest_empty_orbital": {"eV": 5.28, "percent_on_the_guest": 2}}}}}, "structure": {"host": {"relaxed_in": "r²SCAN", "relaxed_by": "our DFT code", "cell": {"a": 4.759, "c": 3.201}, "sites": [["Sn", "2a", 0, 0, 0], ["O", "4f", 0.3059, 0.3059, 0]], "starting_structure": "a measured one from the Crystallography Open Database"}, "defect_in_r²SCAN": {"supercell_vectors_Å": [[9.519, 0.0, 0.0], [0.0, 9.519, 0.0], [0.0, 0.0, 9.603]], "the_16_nearest_atoms_from_the_guest_by_charge_Å": {"+3": [["O", -0.94, -0.43, 0.78], ["O", 0.85, -0.98, -0.25], ["O", 1.37, 1.27, 1.03], ["O", -1.15, 2.11, -0.52], ["O", -1.44, -0.46, -2.06], ["Sn", 2.56, 0.52, -0.55], ["Sn", -2.55, 0.59, -0.63], ["Sn", -0.04, -2.41, 1.23], ["O", 1.41, 1.29, -2.05], ["O", 0.89, -1.13, 2.61], ["Sn", -0.15, -2.08, -2.2], ["O", -0.96, -2.86, -0.51], ["Sn", -0.03, 2.87, 1.07], ["O", -0.95, 1.86, 2.63], ["O", 3.3, -0.5, 1.06], ["Sn", -0.01, 2.82, -2.12]], "+2": [["O", 0.66, -0.69, -0.95], ["O", -1.06, -0.73, 0.47], ["Sn", 1.86, 0.7, 0.99], ["O", 0.5, 2.26, 0.89], ["Sn", -0.61, -2.35, -0.95], ["O", 0.88, -0.41, 2.45], ["O", -2.07, 1.49, -0.78], ["O", 0.31, -2.85, 0.79], ["O", -1.54, -1.07, -2.36], ["O", 0.32, 1.95, -2.32], ["O", 2.63, 1.38, -0.76], ["Sn", 1.82, 0.56, -2.43], ["Sn", -0.6, 2.95, -0.75], ["Sn", -0.47, -1.96, 2.45], ["Sn", -3.03, 0.62, 0.8], ["O", -1.98, 1.4, 2.37]], "+1": [["O", 0.15, -0.15, 1.21], ["Sn", -1.5, 1.47, 0.36], ["Sn", 1.2, -1.26, -1.27], ["O", -2.28, 0.37, -1.21], ["O", -0.46, 2.29, -1.22], ["O", 0.17, -0.2, -2.75], ["O", 2.54, 0.29, -1.16], ["O", -0.36, -2.58, -1.16], ["O", 2.01, -2.08, 0.41], ["Sn", 1.37, -1.43, 2.21], ["O", -2.26, 0.38, 1.96], ["O", -0.45, 2.25, 1.97], ["O", 2.59, 0.23, 2.04], ["Sn", -1.3, 1.25, -2.81], ["O", 1.97, 2.66, 0.43], ["O", -0.31, -2.62, 2.04]], "0": [["O", 0.85, 0.45, 0.92], ["Sn", -1.41, 1.48, 0.3], ["Sn", 1.2, -1.09, -1.32], ["O", -2.28, 0.54, -1.34], ["Sn", 1.37, -1.12, 2.07], ["O", -0.37, 2.38, -1.27], ["O", -0.27, -2.51, -1.29], ["O", 2.07, -1.96, 0.34], ["O", 0.25, -0.05, -2.86], ["O", -2.14, 0.44, 1.93], ["O", 2.65, 0.4, -1.23], ["O", -0.25, -2.41, 1.92], ["O", -0.46, 2.45, 1.92], ["O", -2.66, -1.92, 0.34], ["Sn", -1.22, 1.39, -2.87], ["O", 2.09, 2.82, 0.35]]}}}, "notes": {"on all the methods": ["Charges from +3 to −3 were calculated, in a supercell of 72 atoms whose images lie 9.5 Å apart. There, at one mean-value k-point, away from Γ, VASP relaxed 103 defect structures with PBEsol, and then, with r²SCAN, the best at each charge that the defect held. A relaxation stops, often at its first step in the second functional, once it is predicted to gain under 4 meV more in the first or 8 meV in the second (16 after its first step), and that gain is counted. One that runs out of steps may have up to 50 meV left. The size correction (after Kumagai and Oba) uses a static permittivity of 9.6 to 12.0 by axis. Of the structures in PBEsol, 60 began from random places, at charges of +3, +2, +1, 0 and −1, and five of these came to no usable end. Where PBEsol left other forms near the best there, the lowest few were relaxed in r²SCAN too. Last, seven in PBEsol began from the best structure of a nearby charge. That stage, with its finds carried to nearby charges, lowered the first supercell's own state by 0.29 eV at +2 and 0.26 eV at 0. Since the first supercell's size can decide between close structures, two more of them, at charges of +3 and +2, were relaxed in r²SCAN in a larger one too. For the charge +3 such a structure lies 0.15 eV (5% of HSE06's gap) below the earlier choice there, and about level with it in the first supercell. It takes that one's place in both cells. A structure that was replaced didn't go on to the hybrids, in which it could be the lower.", "Only its likeliest places and some random ones were calculated, so a lower one may have been missed.", "A guest that takes a host atom's site, and leaves that atom between the others, can count as this defect too, but the search often misses such forms. The values aren't compared with those of the two as separate defects, which may cost less.", "Only the nearest neighbours are listed, so longer bonds may be left out.", "Every value leaves out spin–orbit coupling, which in r²SCAN hardly changes the host's gap.", "The host was relaxed with its symmetry kept. On a coarser k-mesh that both codes took, VASP's gap with the supercell's PAW files differs from our DFT code's in HSE06 by −0.016 eV (−0.5%), and in DD-RSH-CAM by −0.038 eV (−0.9%).", "DD-RSH-CAM's share of exact exchange comes from the electronic permittivity in r²SCAN, and wasn't made self-consistent. Fitted to the screening in the random-phase approximation on r²SCAN's bands, its inverse range is 1.46 Å⁻¹.", "The search can still miss a lower structure. In 91 settled defects of a random sample, twelve further random starting structures at each charge that they held lowered the least energy at some Fermi level by over 0.1 eV in 11, in r²SCAN's first supercell. The median of those falls was 0.4 eV (17% of the gap), and the largest 1.9 eV. Counting unstable charges too, 27 of 424 states fell by over 0.1 eV. This record's values include no such further random structures.", "At a charge of +2 and 0, the stage with random starts replaced the search's earlier state, for a gain of under 0.5 eV. That earlier state may not have gone on to any larger supercell or hybrid, where it could be the lower. ", "To scale any error here, 0.1 eV is 3.5% of this crystal's gap in HSE06. The tests and other runs of ours that the methods' notes cite mostly used earlier builds of the programs."], "on r²SCAN": ["Aligned by the mean electrostatic potential, HSE06's valence-band top lies 0.92 eV below r²SCAN's, and its conduction-band bottom 0.13 eV above r²SCAN's, whose gap is 1.80 eV with the supercell's settings. Unless it is said below, a deep level stays put while those edges move, so its depth changes by that edge's shift.", "With r²SCAN, VASP also relaxed the states that are stable or nearly so in a larger supercell, of 144 atoms whose images lie 13.5 Å apart, and corrected them likewise. That changed their energies by +0.04 eV at +3, +0.02 eV at +2, −0.04 eV at +1, −0.02 eV at 0 and +0.02 eV at −1. The results include those changes, while the structures and the relaxation that follows a capture are the first cell's. Any other charge takes the change of the nearest one that was repeated, or of that one's earlier structure where the larger cell chose another. Counting from the valence-band top, and with the structures that the larger cell chose, the first cell alone gave (+3/+2) at 1.05 eV; (+2/+1) at 1.58 eV; (+1/0) at 1.70 eV.", "No negative state was found to be stable in the gap (though the crossing (0/−1) lies only 0.10 eV inside the conduction band).", "At a charge of 0, with one unpaired electron and 87% of the atoms' spin on one N and one O, it has 1 O at 1.33 Å, and one O atom has moved 1.0 Å away from it. At a charge of +2, with one unpaired electron and 58% of the atoms' spin on one N, it has 2 O at 1.36 Å. At a charge of +3, it has 2 O at 1.29 to 1.32 Å.", "At a charge of −1 it or the atoms near it can rearrange, but the best such structure that was found misses being stable by 0.10 eV where it comes nearest: it has 1 O at 1.44 Å, and one O atom has moved 1.7 Å away from it.", "From its element at 0 K, whatever else that would form, it costs 1.03 eV less.", "Its luminescence isn't settled, since in one parabola the forces would account for under half of the relaxation within the cell (as where a bond forms or breaks, or more rarely where one k-point sets the two states' unlike orientations apart in energy). The atoms then move, by 9.4 amu^½ Å in mass-weighted distance. Any error in HSE06's gap passes into these energies.", "The search stops at a charge of +3, though the defect may have more electrons to lose. So a level may be missing, and the formation energy too high where the Fermi level is low.", "N₂ is taken as no richer than at 1000 K and 1 bar, and all else is at 0 K.", "The size correction reaches 1.8 eV in the first supercell, so the energy at a charge of +3 is less sure. The charge +1 is stable by only 0.09 eV, which is within this method's error, so it may not be stable at all. HSE06 often makes so wide a gap too narrow, by a few tenths of an eV or, in the widest, by over 2 eV, so levels may lie further from one edge or both than is given, and one just inside the true gap may be missed. The edges' error also passes into the formation energies of charged states, and of those with a shallow or localised carrier.", "The chemical potentials rest on energies at 0 K in r²SCAN, by our DFT code, of the elements, the host and any competing phases, each relaxed within its symmetry and searched for lower magnetic states in small cells. Those phases were picked from lists of known and predicted crystals by earlier calculations and learned potentials' estimates, so one may have been missed. Unmeasured cells that seem to be only the host with a little of the guest weren't counted."], "on HSE06": ["Our DFT code then relaxed the perfect cell and seven of the defect's structures in HSE06, on the same lattice. The perfect cell's atoms hardly moved. The valence-band top and the gap of 2.86 eV are HSE06's by our DFT code for the crystal's own cell, whose atoms were relaxed likewise, but on a k-mesh and with its symmetry kept. That widened the gap by 0.01 eV.", "At each structure's end our DFT code searched for a lower electronic state, with the net spin free. The atoms were held in that search, so it can miss a state that is lower only once they have moved. For the states that count it found none more than 0.03 eV lower.", "At a charge of +1 the defect was also relaxed from the structure and spin that it has in DD-RSH-CAM, which gave no clearly lower state that it holds tightly.", "With r²SCAN, VASP also relaxed the states that are stable or nearly so in a larger supercell, of 144 atoms whose images lie 13.5 Å apart, and corrected them likewise. That changed their energies by +0.04 eV at +3, +0.02 eV at +2, −0.04 eV at +1, −0.02 eV at 0 and +0.02 eV at −1. HSE06 wasn't run in that cell, and its energies at those charges are given the same changes. Any other charge takes the change of the nearest one that was repeated, or of that one's earlier structure where the larger cell chose another.", "No negative state was found to be stable in the gap (though the crossing (0/−1) lies only 0.25 eV inside the conduction band).", "At a charge of 0, with one unpaired electron and 85% of the atoms' spin on one N and one O, it has 1 O at 1.32 Å, and one O atom has moved 1.0 Å away from it. At a charge of +1, it has 1 O at 1.20 Å, and one O atom has moved 0.8 Å away from it. At a charge of +2, with one unpaired electron and 75% of the atoms' spin on one N and one O, it has 2 O at 1.33 to 1.36 Å. At a charge of +3, it has 2 O at 1.25 to 1.28 Å.", "At a charge of −1 it can rearrange, but the best such structure that was found misses being stable by 0.25 eV where it comes nearest: it has 1 O at 1.43 Å, and one O atom has moved 1.7 Å away from it.", "The defect's own relaxation in HSE06 gained 0.13 eV at +3, 0.04 eV at +2, 0.06 eV at +1, 0.04 eV at 0 and 0.03 eV at −1.", "Of that relaxation, 0.31 eV is the correction for the cell's size, mostly for the ions' polarisation beyond it. The motion and its forces are only those within the cell. Any error in HSE06's gap passes into these energies. So this capture's relaxation probably includes a step from one well to another, which one pair of parabolas doesn't describe, and no phonon energy, Huang–Rhys factor, barrier or width is given. This hybrid's light, as it's calculated here, wasn't checked against measurement.", "The search stops at a charge of +3, though the defect may have more electrons to lose. So a level may be missing where the Fermi level is low.", "The charge +1 is stable by only 0.07 eV, which is within this method's error, so it may not be stable at all. HSE06 often makes so wide a gap too narrow, by a few tenths of an eV or, in the widest, by over 2 eV, so levels may lie further from one edge or both than is given, and one just inside the true gap may be missed."], "on DD-RSH-CAM": ["Our DFT code then relaxed the perfect cell and seven of the defect's structures in DD-RSH-CAM, on the same lattice. The perfect cell's atoms moved by up to 0.01 Å, which gained 0.02 eV, and the defect's structures were given the same moves beforehand. The valence-band top and the gap of 4.14 eV are DD-RSH-CAM's by our DFT code for the crystal's own cell, whose atoms were relaxed likewise, but on a k-mesh and with its symmetry kept. That widened the gap by 0.02 eV. DD-RSH-CAM's share of exact exchange falls from 100% at short range to 24% at long range, which is the inverse of the crystal's electronic permittivity, and is half way between at 0.3 Å.", "At each structure's end our DFT code searched for a lower electronic state, with the net spin free. The atoms were held in that search, so it can miss a state that is lower only once they have moved. At a charge of +1 the state that counts is that search's, with opposed moments and no net spin, and lies 0.03 eV below the state with no net spin from which the search began, which is part of its gain on relaxing.", "At a charge of +1 the defect was also relaxed from the structure and spin that it has in HSE06, which gave no clearly lower state that it holds tightly.", "With r²SCAN, VASP also relaxed the states that are stable or nearly so in a larger supercell, of 144 atoms whose images lie 13.5 Å apart, and corrected them likewise. That changed their energies by +0.04 eV at +3, +0.02 eV at +2, −0.04 eV at +1, −0.02 eV at 0 and +0.02 eV at −1. DD-RSH-CAM wasn't run in that cell, and its energies at those charges are given the same changes. Any other charge takes the change of the nearest one that was repeated, or of that one's earlier structure where the larger cell chose another.", "As the Fermi level rises through the gap, the defect's charge goes from +3 to +2, then +1, then 0. (+3/+2) lies 1.91 eV above the valence-band top and 2.23 eV below the conduction-band bottom. (+2/+1) lies 2.67 eV above the valence-band top and 1.47 eV below the conduction-band bottom. (+1/0) lies 2.74 eV above the valence-band top and 1.40 eV below the conduction-band bottom. No negative state was found to be stable in the gap (though the crossing (0/−1) lies only 0.29 eV inside the conduction band).", "That puts (+3/+2) 1.82 eV, (+2/+1) 1.33 eV and (+1/0) 1.14 eV below HSE06's conduction-band bottom.", "At a charge of +2, with one unpaired electron and 56% of the atoms' spin on one N, it has 2 O at 1.32 Å, and one O atom has moved 0.7 Å towards it. At a charge of +3, it has 2 O at 1.22 to 1.25 Å.", "At a charge of −1 it can rearrange, but the best such structure that was found misses being stable by 0.29 eV where it comes nearest: it has 1 O at 1.43 Å, and one O atom has moved 1.7 Å away from it.", "The defect's own relaxation in DD-RSH-CAM gained 0.34 eV at +3, 0.15 eV at +2, 0.17 eV at +1, 0.09 eV at 0 and 0.09 eV at −1.", "At a charge of +3 the defect can capture an electron from the conduction-band bottom, which frees 2.23 eV. The atoms then move, by 5.8 amu^½ Å in mass-weighted distance, and give 1.81 eV to phonons, so the emission peaks at 0.42 eV. Of that relaxation, 0.34 eV is the correction for the cell's size, mostly for the ions' polarisation beyond it. The motion and its forces are only those within the cell. That makes the band 1.01 eV wide at half its height in the cold, and 1.03 eV at 300 K. The two states' parabolas cross 0.02 eV up, which is the classical barrier to capture without light. Any error in DD-RSH-CAM's gap passes into these energies. Stiff modes rule the phonons' mean energy, and far softer ones the atoms' motion, so that Huang–Rhys factor can't be trusted. By these energies so much of what the capture frees goes to phonons that it would hardly give light, so its peak and width are only for information. This hybrid's light, as it's calculated here, wasn't checked against measurement.", "The search stops at a charge of +3, though the defect may have more electrons to lose. So a level may be missing where the Fermi level is low.", "The charge +1 is stable by only 0.04 eV, which is within this method's error, so it may not be stable at all. In our tests on oxides of Zn, Cd or main-group metals, DD-RSH-CAM's gap was usually wider than the measured one, in nine of them by 0.7 eV on average. So this gap may be too wide, and levels may lie nearer one edge or both than is given."]}, "run_times": ["HSE06 single point, with a search for lower states, in our DFT code (72 atoms): 282 s on 8 vCPUs (AMD EPYC).", "HSE06 relaxation, with a search for lower states, in our DFT code, 7 runs (72 to 73 atoms): 14 to 40 s each on one H200.", "HSE06 band edges of the host in our DFT code (6 atoms): 7 s on 16 vCPUs (AMD EPYC).", "HSE06 relaxation of the host's own cell in our DFT code (6 atoms): 16 s on 8 vCPUs (AMD EPYC).", "HSE06 band edges of the host in our DFT code (6 atoms): 15 s on 8 vCPUs (AMD EPYC).", "HSE06 relaxation, with a search for lower states, in our DFT code, 2 runs (73 atoms): 459 to 1,865 s each on 8 vCPUs (AMD EPYC, Intel Xeon).", "DD-RSH-CAM single point, with a search for lower states, in our DFT code, 2 runs (72 to 73 atoms): 334 to 609 s each on 8 vCPUs (AMD EPYC).", "DD-RSH-CAM relaxation, with a search for lower states, in our DFT code (72 atoms): 16 s on one H100.", "DD-RSH-CAM band edges of the host in our DFT code (6 atoms): 11 s on 16 vCPUs (AMD EPYC).", "DD-RSH-CAM relaxation of the host's own cell in our DFT code (6 atoms): 16 s on 8 vCPUs (AMD EPYC).", "DD-RSH-CAM band edges of the host in our DFT code (6 atoms): 15 s on 8 vCPUs (AMD EPYC).", "DD-RSH-CAM relaxation, with a search for lower states, in our DFT code, 2 runs (73 atoms): 613 to 1,202 s each on 8 vCPUs (AMD EPYC).", "DD-RSH-CAM relaxation, with a search for lower states, in our DFT code, 6 runs (73 atoms): 20 to 50 s each on one H200.", "HSE06 single point, with a search for lower states, in our DFT code (73 atoms): 13 s on one H200.", "HSE06 single point of a reference in our DFT code (2 atoms): 6 s on 8 vCPUs (AMD EPYC).", "r²SCAN single point, with a search for lower states, in our DFT code, 5 runs (72 to 73 atoms): 32 to 152 s each on 8 vCPUs (AMD EPYC, Intel Xeon).", "r²SCAN single point of a reference in our DFT code (2 atoms): 3 s on 8 vCPUs (AMD EPYC).", "G₀W₀ of the host in our DFT code (6 atoms): 6 s on 16 vCPUs (AMD EPYC).", "G₀W₀ of a doped supercell in our DFT code, 2 runs (73 atoms): 51 to 208 s each on 16 vCPUs (AMD EPYC, Intel Xeon)."]}